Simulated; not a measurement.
{"formula": "KSr2YBr8", "space_group": "P2/m", "property": "refractive index and optical absorption", "method": {"name": "r²SCAN+rVV10 by independent particles, moved to HSE06's gap, without excitons, local fields, phonons or spin–orbit coupling", "program": "dft", "known_error": "In our tests on 54 crystals with direct gaps over 1.2 eV, it missed the refractive index measured below the gap by 3% on average, while Abbe numbers were about a quarter too high, and absorption near the edge was often only half the measured."}, "notes": ["The onsets rest on HSE06's gap, which is too narrow in such halides, and leave out excitons, which lower a real edge and so take back part of that error. In our tests on five, that gap lay from 1.5 eV under the measured edge of absorption to 0.3 above it.", "The remaining notes are on the crystal's structure and ground state.", "The gap of a halide in r²SCAN+rVV10 is typically 25 to 35% too narrow, by our tests."], "caution": "Some of these results are doubtful; see the notes after them.", "structure": {"cell": {"a": 6.713, "b": 9.208, "c": 7.043, "beta": 89.88}, "sites": [["K", "1a", 0, 0, 0], ["Sr", "2l", 0.5, 0.2488, 0.5], ["Y", "1b", 0, 0.5, 0], ["Br", "2m", 0.2538, 0, 0.6326], ["Br", "2n", 0.2392, 0.5, 0.6647], ["Br", "4o", 0.243, 0.2833, 0.1465]], "relaxed_in": "r²SCAN+rVV10", "starting_structure": "a calculated one from the Alexandria database"}, "values": {"refractive_index_at_long_wavelengths": 1.73, "electronic_permittivity": 3.01, "refractive_index_at_589_nm": 1.77, "refractive_index_at_589_nm_by_polarisation": {"at 28° from c": 1.75, "at 28° from a": 1.77, "along b": 1.78}, "birefringence_at_long_wavelengths": 0.027, "birefringence_at_589_nm": 0.029, "abbe_number": 32, "onset_of_direct_absorption_at_1_per_μm_eV": 5.39, "onset_above_band_gap_eV": 0.05, "onset_of_direct_absorption_at_10_per_μm_eV": 5.68, "direct_absorption_at_589_nm_per_μm": 0, "efficiency_of_an_ideal_solar_cell_0.5_μm_thick_by_direct_absorption_percent": 0.0}, "ground_state": {"method": "r²SCAN+rVV10", "program": "dft", "energy_above_hull_meV_per_atom": 61, "magnetic_order": "none"}, "notes_on_the_results": {"notes": ["Every transition is moved up by 0.78 eV, which makes the least direct gap 5.38 eV, as in HSE06. The band gap in HSE06 is 5.34 eV, and without phonons nothing is absorbed between the two.", "The transition across r²SCAN+rVV10's least direct gap, at Γ, is weak: its Kane energy 2|p|²/m is 0.03 eV, as a mean over polarisations. The first transition at that point whose mean Kane energy is 1 eV or more lies 0.40 eV higher.", "The polarisations' onsets lie close together: their spread, from where one reaches 1 per μm to where all do, is 0.02 eV.", "Up to 12 eV, the mean ε₂, smoothed by 0.1 eV, has peaks of 2.6 at 6.6 eV and 4.5 at 8.3 eV.", "Spin–orbit coupling, which is left out, narrows the band gap by 0.09 eV, and may move the onsets by as much."]}, "run_times": {"this_property": ["HSE06 single point with band energies (12 atoms, 12 k-points, bands at 9 k-points): 16 s on 16 vCPUs (Intel Xeon).", "r²SCAN+rVV10 single point with independent-particle optics (12 atoms, 36 k-points, 18-point k-mesh for the optics, 137 bands, k·p interpolation between the k-points): 55 s on 4 vCPUs (Intel Xeon).", "r²SCAN+rVV10 single point with independent-particle optics (12 atoms, 36 k-points, 1 k-point for the optics, 55 empty bands): 30 s on 4 vCPUs (Intel Xeon).", "Together these used 9.9 vCPU-minutes."]}}